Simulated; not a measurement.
{"film": "amorphous In–Ga–Zn oxide (In:Ga:Zn = 1:1:2)", "defect": "one added H", "method": "Plane-wave PAW DFT in VASP 6.6.1, with the potentials In_d, Ga_d_GW, Zn, O and H, at 450 eV, in a periodic amorphous cell of about 72 metal atoms, made self-consistent at the one k-point (¼, ¼, ¼). Each run begins with a rough one in PBEsol, which in a charged cell gives a BRMIX warning, as it starts from neutral atoms. Every run is a single point at a structure that r²SCAN relaxed in our DFT code, in a cell that a learned potential had quenched. A defect's structure is a minimum from a search about one site. It needn't be the lowest there, nor its charge the stable one. The cell has one defect for about 100 O, and a uniform background cancels any charge. Its O are matched to the perfect film's by the least movement, which also names any vacant site, and a distance from the defect is from the nearest of that site and its H. r²SCAN and LAK are meta-GGAs, and HSE06 is a screened hybrid. A quadrupole coupling, as NMR sees it, is C_Q = eQV_zz/h, where V_zz is the largest principal value in size of the electric field gradient at the nucleus, with the atoms at rest and no spin. η is that tensor's asymmetry, from 0 to 1, and near 1 the sign of C_Q means little. Q is 2.85783 for ²H, −25.58 for ¹⁷O, 772 for ¹¹⁵In, 107 for ⁷¹Ga and 122 for ⁶⁷Zn, in mb (Pyykkö, Mol. Phys. 116, 1328, 2018), the last good to 8%. The cores are frozen, so their polarisation is left out. The atoms described are any H, any hydroxyl's O, the nearest metal to any H on metal and, where electrons are trapped, the nearby metal or pair of metals whose spheres gain most s electrons in r²SCAN. Beside an H, those must also match the metals that hold the electrons in our DFT code. If that leaves no O or no metal, the most changed one is added, which is that within 4 Å whose 1s level the defect moves most, up or down. In, Ga and Zn count as bonded to O within 2.65, 2.35 and 2.5 Å, and to H within 2.45, 2.2 and 2.25, and H to O within 1.3.", "film's_making": "The film is modelled by 8 cubic, periodic and stoichiometric cells of 162 atoms, with no surface and no hydrogen of their own. A learned potential cooled each from a melt, at 30 K/ps from 1,900 to 700 K, at no pressure. Most compositions were cooled more slowly, but those like this one then tend to crystallise. r²SCAN relaxed the cells to zero pressure, though a cube keeps a shear stress of about 1 GPa, and aged them: it put a vacancy (neutral, and +2) or a proton at each O, or a hydride beside each metal atom, relaxed, undid that and relaxed again, and kept any form that was over 0.04 eV lower with no O–O or metal–metal bond. A wider search can still find lower ones. A sputtered or ALD film isn't made so, and its structure may differ.", "known_errors": "Against PySCF's r²SCAN with all electrons in 11 small molecules, the gradients at In, Ga and Zn were on average 10 to 12% too small with the usual potentials, and 2 to 4% with semicore ones, which free the next s and p shells. With either they were about 4% too small at O, and 3% too large at H. In four cells of amorphous InGaZnO₄, semicore potentials raised In's by 10%, Ga's by 9% and Zn's by 4%. No value here is corrected for that. In five defects' cells with the usual potentials, a cutoff of 600 eV or four k-points moved an element's in r²SCAN by under 1% on average. No larger cell was tried, and no second code has repeated a film.", "lab_check": "Against seven measured couplings of Zn, Ga and O in crystalline oxides and hydroxides, r²SCAN's median miss was 20%, which misses our bar of 15%, LAK's 20% and HSE06's 18%. r²SCAN's were 20 to 26% too small at three Ga, 43% at the one Zn, and up to 17% too large at three O. With semicore potentials, which we tried afterwards, its median miss was 18%. We found none at In or H, or in a film.", "series": "Quadrupole couplings: added H atoms in amorphous In–Ga–Zn oxide (In:Ga:Zn = 1:1:2)", "cell": {"name": "cell 4, site 136", "atoms_with_no_defect": "In18 Ga18 Zn36 O90", "side_Å": 12.73, "film's_density_g/cm³": 5.67}, "charge": "+1", "hydrogen_is": "a hydroxyl", "atoms_within_4_Å_of_the_defect_or_described_below,_by_their_numbers_in_this_cell,_xyz_in_Å": "H 162: 0.00 0.00 0.00; O 152: 0.09 0.74 -0.66; O 101: 0.02 -1.31 1.18; Ga 24: -0.07 -0.11 -2.41; Zn 41: 2.20 1.17 -0.17; Zn 58: -1.37 2.16 -0.41; O 91: 2.51 -0.91 -0.29; O 113: 0.24 -1.84 -1.96; O 114: 1.68 1.30 1.77; Zn 56: 0.63 -0.13 2.69; Ga 35: -1.71 -1.89 1.37; In 2: 1.30 -2.60 -0.15; O 161: -2.88 0.96 -0.03; Zn 70: 0.54 2.90 1.27; O 136: -2.46 -2.24 -0.34; In 9: -3.07 -0.55 -1.40; O 105: -1.85 0.06 -2.91; O 123: -1.44 2.89 1.44; O 147: 1.15 3.49 -0.50; O 106: -2.73 -0.78 2.40; Zn 46: -1.23 -3.09 -1.75; O 95: -0.77 0.90 3.56; In 1: -2.66 1.36 2.28; O 140: 3.10 1.28 -1.91; O 86: 0.80 0.80 -3.70; Zn 40: 3.34 -0.70 -2.03", "nuclei": [{"nucleus": "²H of atom 162", "is": "a hydroxyl's H", "neighbours_(and_how_many_O_each_metal_has)": "nearest O at 0.998 and 1.76 Å; its O has Ga at 1.94 Å (4 O), Zn at 2.05 Å (4 O), Zn at 2.21 Å (5 O)", "C_Q_MHz": {"r²SCAN": 0.199, "LAK": 0.197, "HSE06": 0.199}, "η": {"r²SCAN": 0.03, "LAK": 0.04, "HSE06": 0.03}}, {"nucleus": "¹⁷O of atom 152", "is": "a hydroxyl's O", "neighbours_(and_how_many_O_each_metal_has)": "Ga at 1.94 Å (4 O), Zn at 2.05 Å (4 O), Zn at 2.21 Å (5 O); H at 0.998 Å", "from_the_defect_Å": 1.0, "in_the_perfect_film": "Ga at 1.83 Å (4 O), Zn at 1.92 Å (4 O), Zn at 1.95 Å (4 O)", "moved_from_there_Å": 0.14, "in_the_perfect_film_in_r²SCAN": {"C_Q_MHz": 4.98, "η": 0.32}, "C_Q_MHz": {"r²SCAN": -4.44, "LAK": -4.78, "HSE06": -4.46}, "η": {"r²SCAN": 0.53, "LAK": 0.47, "HSE06": 0.54}}, {"nucleus": "⁷¹Ga of atom 24", "is": "the most changed metal within 4 Å", "neighbours": "O at 1.80, 1.81, 1.86 and 1.94 Å; nearest metal Zn at 3.16 Å", "from_the_defect_Å": 2.41, "in_the_perfect_film": "O at 1.83, 1.83, 1.84 and 1.89 Å; nearest metal Zn at 3.08 Å", "moved_from_there_Å": 0.12, "in_the_perfect_film_in_r²SCAN": {"C_Q_MHz": 13.5, "η": 0.69}, "C_Q_MHz": {"r²SCAN": -22.2, "LAK": -22.4, "HSE06": -23.4}, "η": {"r²SCAN": 0.71, "LAK": 0.72, "HSE06": 0.7}}], "other_atoms_within_4_Å": {"columns": "the atom (and its neighbours), its distance from the defect in Å, C_Q in MHz in the perfect film in r²SCAN, the same here in r²SCAN, LAK and HSE06, and η here in r²SCAN", "rows": ["O 101 (InGaZn, was InGaZn2) 1.77 3.35 3.12 2.93 3.27 0.47", "Zn 41 (5 O, was 4 O) 2.49 17.4 -25.3 -25.9 -26.2 0.15", "Zn 58 (4 O) 2.59 17.8 -18.0 -18.2 -18.8 0.50", "O 91 (In2Zn2) 2.69 -1.50 -1.88 -1.73 -2.02 0.70", "O 113 (InGaZn) 2.69 3.71 3.65 -3.38 3.84 0.98", "O 114 (GaZn3) 2.77 -3.20 -3.15 -3.04 -3.24 0.85", "Zn 56 (4 O) 2.77 12.5 11.6 11.7 11.7 0.35", "Ga 35 (4 O) 2.90 19.0 16.6 16.7 17.4 0.26", "In 2 (6 O) 2.91 197 -213 -213 -223 0.55", "O 161 (In2Zn2) 3.03 -2.49 -2.42 -2.20 -2.62 0.74", "Zn 70 (4 O) 3.22 -14.9 -15.5 -15.7 -15.9 0.98", "O 136 (InGaZn2) 3.34 3.10 3.15 2.95 3.32 0.83", "In 9 (4 O) 3.42 123 134 132 140 0.63", "O 105 (InGaZn) 3.45 4.23 4.49 4.12 4.72 0.26", "O 123 (In2Zn2) 3.54 4.21 4.10 3.85 4.27 0.58", "O 147 (GaZn2) 3.71 4.86 4.16 3.85 4.35 0.84", "O 106 (In2Ga) 3.72 -4.29 4.06 -3.82 4.27 1.00", "Zn 46 (4 O) 3.76 -26.8 -23.8 -23.9 -25.0 0.35", "O 95 (In2Zn2) 3.76 -1.94 -1.91 -1.83 -1.96 0.81", "In 1 (6 O) 3.76 -157 163 161 172 0.78", "O 140 (InZn3) 3.86 -1.07 -0.72 -0.66 -0.85 0.57", "O 86 (GaZn3) 3.87 -2.47 -3.10 -2.96 -3.24 0.35", "Zn 40 (4 O) 3.96 -29.4 -29.0 -29.1 -30.3 0.47"]}, "run_times": ["r²SCAN ground state, with core levels and field gradients, in VASP, 2 runs (162 to 163 atoms): 580 to 636 s each on 16 vCPUs (AMD EPYC, Intel Xeon).", "LAK ground state, with core levels and field gradients, in VASP (163 atoms): 921 s on 16 vCPUs (AMD EPYC).", "HSE06 ground state, with core levels and field gradients, in VASP (163 atoms): 3,777 s on 16 vCPUs (Intel Xeon)."]}